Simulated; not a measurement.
{"formula": "Ca3Au3Al", "space_group": "C2/m", "property": "orbital make-up of the electronic states", "method": {"name": "r²SCAN, with Löwdin's projections of the states", "program": "our DFT code", "known_error": "In our tests on 61 crystals, our DFT code and VASP agreed within 0.05 eV on a centre and 1 point on a share nine times in ten, but another choice of orbitals often changes a share by 10 to 60% of itself, and typically moves a centre by 0.1 eV, or by 0.3 for an early metal's d and 0.7 for a metal's p."}, "notes": ["Our DFT code projects the states on free atoms' orbitals, made orthogonal by Löwdin's method, and our own script averages over energy, so counts and shares are approximate.", "A shell's centre is the mean energy of the middle 80% of its filled states, over all its element's atoms, and its marks are the means around their 10% and 90% points. Its count includes its share of the bonds, so a formally empty shell has one too.", "Energies are from the Fermi level, and states are counted down to −12 eV, or −17 for Al 3p. A shell may have gaps between its marks, so its centre is a mean and needn't be a level. Weight in a distant band can pull a mark far out, and the centre too.", "Densities of states are of both spins, and are converged to about 5%, except beside narrow peaks and in dips. Those at the Fermi level are averaged over about 0.1 eV, so beside a steep edge they take in its tail.", "The rest of the states lies in shells that aren't named, such as most elements' outer s, or in no orbital, as between the atoms. Most metals' empty p shells aren't projected on, so their neighbours' counts and shares take in part of that weight.", "The empty d shell of Ca is projected on for the shares, and not for the counts.", "The d shell of Ca is wide enough to take in part of the neighbours' states, so its weight at the Fermi level can be too high.", "These states are calculated without spin–orbit coupling, which would split Au 5d."], "caution": "The crystal's structure or ground state is in some doubt; see the notes after the results.", "structure": {"cell": {"a": 11.24, "b": 4.305, "c": 14.884, "beta": 110.74}, "sites": [["Ca", "4i", 0.0182, 0, 0.3823], ["Ca", "4i", 0.1049, 0, 0.9213], ["Ca", "4i", 0.2435, 0, 0.2304], ["Au", "4i", 0.3628, 0, 0.4534], ["Au", "4i", 0.3831, 0, 0.9219], ["Au", "4i", 0.4609, 0, 0.7575], ["Al", "4i", 0.2633, 0, 0.5917]], "relaxed_in": "r²SCAN", "starting_structure": "a calculated one from the Alexandria database"}, "values": {"filled_shells": {"Au 5d": {"electrons_per_atom": 9.8, "centre_eV": -4.97, "lower_mark_eV": -5.8, "upper_mark_eV": -4.0}, "Al 3p": {"electrons_per_atom": 2.7, "centre_eV": -2.87, "lower_mark_eV": -6.3, "upper_mark_eV": -0.2}}, "states_at_the_fermi_level_per_eV_per_atom": 0.54, "mean_states_per_eV_per_atom_in_ranges_from_the_fermi_level": {"−1.5 to 0 eV": 0.37, "−0.3 to 0 eV": 0.56, "0 to 0.3 eV": 0.53, "0 to 1.5 eV": 0.59}, "shares_at_the_fermi_level_percent": {"Ca 3d": 35, "Al 3p": 23, "Au 5d": 5, "the rest": 37}, "states_at_the_fermi_level_per_eV_per_atom_of_its_element": {"Ca 3d": 0.44, "Au 5d": 0.065, "Al 3p": 0.87}}, "ground_state": {"method": "r²SCAN", "program": "our DFT code", "energy_above_hull_meV_per_atom": 37, "magnetic_order": "none"}, "notes_on_the_results": {"notes": ["Within 1.5 eV of the Fermi level the density of states, per eV and atom and averaged over about 0.1 eV, is highest (0.62) at +1.00 eV. Within 1.5 eV of the Fermi level it is lowest (0.26) at −1.35 eV.", "The remaining notes are on the crystal's structure and ground state.", "Another structure of this formula, one built by analogy with a form of Ca₃Au₃In, in space group Pnma, lies 7 meV per atom below the crystal."]}, "run_times": {"this_property": ["Our DFT code, r²SCAN single point with density of states, 2 runs (14 atoms, 9×9×9 k-mesh, 17×17×17 k-mesh for the density of states): 2.9 to 5.9 min each on 16 vCPUs.", "Of these, the runs added for the analysis of the shells (methods run: r²SCAN) used 46 vCPU-minutes.", "Of these, the runs added for the analysis of the Fermi level (methods run: r²SCAN) used 95 vCPU-minutes.", "A calculation may also rest on runs that weren't added for it."]}}